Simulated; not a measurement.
{"formula": "C6H6Br2", "space_group": "P3_221", "property": "orbital make-up of the electronic states", "method": {"name": "r²SCAN+rVV10, with Löwdin's projections of the states", "program": "our DFT code", "known_error": "In our tests on 61 crystals, our DFT code and VASP agreed within 0.05 eV on a centre and 1 point on a share nine times in ten, but another choice of orbitals often changes a share by 10 to 60% of itself, and typically moves a centre by 0.1 eV, or by 0.3 for an early metal's d and 0.7 for a metal's p."}, "notes": ["Our DFT code projects the states on free atoms' orbitals, made orthogonal by Löwdin's method, and our own script averages over energy, so counts and shares are approximate.", "A shell's centre is the mean energy of the middle 80% of its filled states, over all its element's atoms, and its marks are the means around their 10% and 90% points. Its count includes its share of the bonds, so a formally empty shell has one too.", "Energies are from the valence-band top, and states are counted down to −12 eV, or −17 for C 2p and Br 4p. A shell may have gaps between its marks, so its centre is a mean and needn't be a level. Weight in a distant band can pull a mark far out, and the centre too.", "The shares of the highest filled and the lowest empty state are means over any states that are degenerate with them. Those within 0.3 eV can differ, since a flatter band nearby can outweigh that state.", "The rest of the states lies in shells that aren't named, such as most elements' outer s, or in no orbital, as between the atoms.", "These states are calculated without spin–orbit coupling, which would split Br 4p.", "The remaining notes are on the crystal's structure and ground state.", "In a crystal of molecules, the gap in r²SCAN+rVV10 was typically 35 to 45% narrower than by G₀W₀ in our tests."], "structure": {"cell": {"a": 8.515, "c": 8.484}, "sites": [["C", "3a", 0.1195, 0, "2/3"], ["C", "3a", 0.4472, 0, "2/3"], ["C", "6c", 0.1217, 0.8414, 0.6334], ["C", "6c", 0.159, 0.4446, 0.2987], ["H", "3a", -0.0078, 0, "2/3"], ["H", "3a", 0.5745, 0, "2/3"], ["H", "6c", -0.004, 0.7172, 0.609], ["H", "6c", 0.2835, 0.5703, 0.2745], ["Br", "6c", 0.0453, 0.3904, 0.9669]], "relaxed_in": "r²SCAN+rVV10", "starting_structure": "a measured one from the Crystallography Open Database"}, "values": {"filled_shells": {"C 2p": {"electrons_per_atom": 3.1, "centre_eV": null, "lower_mark_eV": null, "upper_mark_eV": -0.6}, "H 1s": {"electrons_per_atom": 0.7, "centre_eV": -5.11, "lower_mark_eV": -9.1, "upper_mark_eV": -2.4}, "Br 4p": {"electrons_per_atom": 5.0, "centre_eV": -1.99, "lower_mark_eV": -4.7, "upper_mark_eV": -0.4}}, "shares_within_0.3_eV_of_the_valence_band_top_percent": {"C 2p": 63, "Br 4p": 36, "the rest": 1}, "shares_within_0.3_eV_of_the_conduction_band_bottom_percent": {"Br 4p": 84, "C 2p": 12, "the rest": 5}, "shares_of_the_highest_filled_state_percent": {"C 2p": 65, "Br 4p": 34, "the rest": 1}, "shares_of_the_lowest_empty_state_percent": {"Br 4p": 80, "C 2p": 15, "the rest": 5}}, "ground_state": {"method": "r²SCAN+rVV10", "program": "our DFT code", "energy_above_hull_meV_per_atom": 150, "magnetic_order": "none"}, "notes_on_the_results": {"notes": ["Part of C 2p lies far down, among the s bands, which pull its lower mark down to −10.8 eV, and can pull its centre too, which comes out at −4.47 eV, so neither is given as a value.", "The remaining notes are on the crystal's structure and ground state.", "Its volume ends 7% smaller than in the measured structure from which it began. The calculation leaves out thermal and zero-point expansion."]}, "run_times": {"this_property": ["Our DFT code, r²SCAN+rVV10 single point with density of states (42 atoms, 48 k-points, 448-point k-mesh for the density of states): 81 s on 16 vCPUs (Intel Xeon)."]}}